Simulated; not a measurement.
{"formula": "CsV4S8", "space_group": "C2", "property": "relaxed structure and formation energy", "method": {"name": "r²SCAN", "program": "dft", "known_error": "On compounds other than oxides and halides in our tests, it missed measured formation enthalpies by 0.06 eV per atom and volumes by 1.6% on average. Its competing phases and elements may have used any of our builds. Put on one zero, their energies agreed within 0.13 meV per atom in nine of ten, but about one magnetic run in fifty ended in another state."}, "notes": ["A learned potential took the relaxation's first steps, and DFT finished it. No distortion of lower symmetry was looked for, except any that an order of spins or orbitals brings, so the crystal may be unstable against one.", "The hull is built from a list of measured and predicted phases of these elements, in the same method. Most of those were relaxed by a learned potential and then loosely by DFT, which in a few left the potential's cell as it was.", "In our tests the cohesive energies of 22 transition metals missed by 0.4 eV per atom on average, and a compound carries its elements' errors in proportion.", "A label such as V1 counts that element's sites, in the structure's order.", "The formation energy is relative to bcc Cs, bcc V and orthorhombic S₈.", "Our list of phases has no other structure of this formula, so none was compared.", "r²SCAN can choose the wrong magnetic order, or give one to a crystal that really has none."], "caution": "Some of these results are doubtful; see the notes after them.", "values": {"formation_energy_eV_per_atom": -1.193, "energy_above_hull_meV_per_atom": 0, "cohesive_energy_eV_per_atom": 4.5, "band_gap_eV": 0.19, "gap_is_direct": false, "least_direct_gap_eV": 0.22, "density_g_per_cm3": 2.93, "volume_Å3_per_atom": 25.86, "magnetic_order": "ferromagnetic", "kind_of_order_is_decided_in_this_method": false, "net_moment_μB_per_formula_unit": 5.0, "dimensions_of_bonding": 3, "is_polar": true, "nearest_neighbours_Å": {"V–S": 2.24, "Cs–S": 3.46}, "neighbours": {"Cs": "6 S (2 at 3.46, 2 at 3.56 and 2 at 3.69 Å)", "V1 and V2": "6 S at 2.34 to 2.43 Å and 3 V at 3.05 to 3.12 Å [VS₆ octahedron, angles 84 to 99°]", "V3": "6 S at 2.24 to 2.57 Å and 2 V at 3.09 and 3.12 Å [VS₆ octahedron, uneven bonds, angles 81 to 99°]", "S1": "3 V (1 at 2.34, 1 at 2.35 and 1 at 2.36 Å) and 1 Cs at 3.69 Å", "S2": "3 V (1 at 2.39 and 2 at 2.43 Å) and 1 Cs at 3.46 Å", "S3": "3 V (1 at 2.31, 1 at 2.38 and 1 at 2.46 Å) and 1 Cs at 3.56 Å", "S4": "3 V (1 at 2.24, 1 at 2.39 and 1 at 2.57 Å)"}, "lowest_mixture_of_other_formulas": [{"formula": "V5S8", "space_group": "C2/m", "share_of_atoms": 0.667, "formation_energy_eV_per_atom": -1.2, "structure_is_from": "the Materials Project"}, {"formula": "Cs3VS4", "space_group": "Pnma", "share_of_atoms": 0.205, "formation_energy_eV_per_atom": -1.438, "structure_is_from": "the Materials Project"}, {"formula": "VS4", "space_group": "C2/c", "share_of_atoms": 0.128, "formation_energy_eV_per_atom": -0.657, "structure_is_from": "the Materials Project"}], "energy_above_that_mixture_meV_per_atom": -14}, "structure": {"cell": {"a": 11.599, "b": 6.67, "c": 9.542, "beta": 114.41}, "sites": [["Cs", "2a", 0, 0, 0], ["V", "2b", 0, 0.4563, 0.5], ["V", "2b", 0, 0.9139, 0.5], ["V", "4c", 0.2373, 0.6893, 0.5129], ["S", "4c", 0.0255, 0.6836, 0.3288], ["S", "4c", 0.0374, 0.1851, 0.3545], ["S", "4c", 0.2198, 0.4241, 0.6586], ["S", "4c", 0.2208, 0.9351, 0.6638]], "relaxed_in": "r²SCAN", "before_relaxation": {"source": "a calculated one from the Alexandria database", "space_group": "R-3m", "cell": {"a": 6.412, "c": 26.807}, "sites": [["Cs", "3a", 0, 0, 0], ["V", "3b", 0, 0, 0.5], ["V", "9d", 0.5, 0, 0.5], ["S", "6c", 0, 0, 0.2215], ["S", "18h", 0.166, 0.834, 0.5546]]}}, "notes_on_the_results": {"notes": ["The crystal's relaxation began in space group R-3m with 13 atoms in the primitive cell, and didn't keep that symmetry.", "Through its 6 S, each V shares edges with 6 V. That count leaves out Cs.", "The magnetic order is undecided, since an order that lay near or below parallel spins in rougher runs has no final run on this structure.", "The band gap is indirect, from the zone-boundary point k = (0, 0, 0.5) to Γ. Both edges of the gap belong to the majority spin. The least direct gap within one spin lies at the zone-boundary point k = (0, 0, 0.5). Here k is in the reciprocal axes of the conventional cell.", "Calculated moments can open a gap as narrow as this crystal's in one that is really a metal, as r²SCAN's do in TaSe₂, though a real gap may also be wider."]}, "run_times": {"relaxation_and_ground_state": ["The learned potential PET-OMat, first guess at the structure, which DFT may not use (13 atoms): 11 s on 4 vCPUs (AMD EPYC).", "r²SCAN single point (13 atoms, 36 k-points, spin-polarised): 10 s on 4 vCPUs (AMD EPYC 9R45).", "r²SCAN single point (26 atoms, 54 k-points, spin-polarised, light settings): 2.9 min on 16 vCPUs (Intel Xeon).", "r²SCAN relaxation, with its SCF unconverged (13 atoms, 196 k-points, spin-polarised): 3.0 min on 4 vCPUs (Intel Xeon 6975P-C).", "r²SCAN relaxation (13 atoms, 196 k-points, spin-polarised, 5 steps): 43 s on one H100 GPU.", "r²SCAN single point, 4 runs (13 atoms, light settings): from 10 s (108 k-points) to 21 s (128 k-points, spin-polarised) on 4 vCPUs (Intel Xeon), summing to 69 s.", "r²SCAN single point, 10 runs (spin-polarised): from 11 s (26 atoms, 64 k-points, light settings) to 2.1 min (26 atoms, 196 k-points) on 16 vCPUs, summing to 5.3 min.", "r²SCAN single point, 7 runs (spin-polarised): from 47 s (13 atoms, 320 k-points) to 13 min (26 atoms, 72 k-points) on 4 vCPUs, summing to 26 min.", "r²SCAN single point (26 atoms, 144 k-points, spin-polarised): 6.1 min on 16 vCPUs (Intel Xeon).", "r²SCAN relaxation, 2 runs (26 atoms, spin-polarised): 26 s (100 k-points, 5 steps) and 2.3 min (72 k-points, 11 steps) on 16 vCPUs (Intel Xeon).", "r²SCAN relaxation, 2 runs (26 atoms, 36 k-points, spin-polarised): 2.9 min (6 steps) and 7.2 min (7 steps) on 4 vCPUs (Intel Xeon).", "r²SCAN relaxation, 2 runs (26 atoms, spin-polarised): 3.7 min (60 k-points, 6 steps) and 4.3 min (36 k-points, 12 steps) on 16 vCPUs (Intel Xeon).", "r²SCAN single point with band energies, 3 runs (13 atoms, 144 k-points, spin-polarised): from 1.7 min (bands at 20 k-points) to 6.5 min (bands at 135 k-points) on 4 vCPUs (Intel Xeon), summing to 14 min.", "Together these used 10 vCPU-hours and 43 s of an H100."]}}